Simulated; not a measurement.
{"formula": "SnMoO2", "space_group": "P2/c", "property": "phonon spectrum", "method": {"name": "harmonic phonons by finite displacements in r²SCAN+U+rVV10", "program": "Our DFT code for the forces and phonopy 4.13 for the interpolation, with our own scripts for the force constants and sums", "known_error": "In our tests on crystals that r²SCAN makes magnetic metals, the highest optical frequency at Γ, without any longitudinal shift, was typically 4% from the measured one and at worst 19% (12 crystals), but it gave a stable ferromagnet (hcp Co) a large imaginary mode in two programs."}, "notes": ["The force constants are from frozen waves at 12 distinct wavevectors, on a superlattice that is at least 11 Å across.", "Its magnetic state has less symmetry than its space group, as has any distortion that comes with it, which can split modes, and where it makes two kinds of one named point, the softer is listed.", "The electrons are smeared by 0.15 eV, which weakens any anomaly that comes from the Fermi surface.", "The sums over the modes are given whether or not the crystal survives to each temperature, and leave out anharmonicity, thermal expansion, the electrons' part and the spins' part.", "The k-points can move a metal's low modes far: in our tests a denser mesh raised one by half in one metal, and made a large imaginary one real in another.", "An instability that the Fermi surface causes between the calculated wavevectors could be missed, as could a weak one to a uniform strain.", "The Debye temperature is that of a Debye spectrum with the same mean frequency, and can lie far from the usual one, which rests on the sound waves.", "Wavevectors q are in the reciprocal axes of the conventional cell.", "The values leave out spin–orbit coupling.", "The remaining notes are on the crystal's structure and ground state.", "In r²SCAN+U, our DFT code puts Mo₂O₃, of which our lists have no measured sample, 0.2 eV per Mo below a mixture of Mo and MoO₂, with the metal at its fitted energy. VASP, whose U acts on other orbitals, puts it 0.1 eV above. So the energy of a reaction in which trivalent Mo changes its valence is unsure by a few tenths of an eV per Mo, which can bear on the energy above the hull.", "r²SCAN+U+rVV10 can choose the wrong magnetic order, or give one to a crystal that really has none."], "caution": "Some of these results are doubtful; see the notes after them.", "structure": {"cell": {"a": 6.972, "b": 3.18, "c": 5.63, "beta": 106.07}, "sites": [["Sn", "2e", 0, 0.2299, 0.25], ["Mo", "2f", 0.5, 0.7373, 0.25], ["O", "4g", 0.3407, 0.2366, 0.3658]], "relaxed_in": "r²SCAN+U+rVV10 (U = 2.7 eV on Mo)", "starting_structure": "a calculated one from the Alexandria database"}, "values": {"has_imaginary_modes": false, "highest_frequency_cm-1": 559, "optical_frequencies_at_gamma_cm-1": [42, 49, 50, 92, 128, 164, 170, 171, 286, 399, 416, 424, 424, 430, 437, 443, 444, 445, 448, 521, 548], "frequencies_at_zone_boundary_cm-1": {"q = (1/2, 0, 0)": [35, 36, 42, 46, 46, 115, 142, 143, 146, 155, 171, 284, 374, 395, 425, 432, 439, 440, 440, 444, 484, 490, 524, 541], "q = (0, 0, 1/2)": [41, 41, 70, 70, 104, 104, 116, 116, 150, 150, 192, 192, 399, 399, 419, 419, 429, 429, 448, 448, 470, 470, 557, 557], "q = (1/2, 0, 1/2)": [44, 44, 91, 91, 110, 110, 116, 116, 150, 150, 194, 194, 381, 381, 424, 424, 436, 436, 449, 449, 482, 482, 555, 555], "q = (1/2, 1/2, 1/2)": [53, 53, 89, 89, 129, 129, 148, 148, 171, 171, 265, 265, 394, 394, 407, 407, 426, 426, 435, 435, 445, 445, 518, 518], "q = (0, 1/2, 1/2)": [55, 55, 114, 114, 140, 140, 148, 148, 160, 160, 265, 265, 382, 382, 393, 393, 427, 427, 434, 434, 473, 473, 519, 519], "q = (0, 1/2, 0)": [77, 96, 99, 106, 135, 136, 150, 151, 172, 208, 221, 224, 354, 376, 397, 406, 427, 434, 435, 435, 451, 479, 533, 535], "q = (1/2, 1/2, 0)": [82, 96, 97, 105, 125, 126, 151, 162, 178, 207, 221, 221, 370, 385, 386, 399, 424, 424, 441, 453, 457, 470, 530, 531]}, "dispersion_cm-1": {"(ζ, 0, 0)": {"ζ = 0": [0, 0, 0, 42, 49, 50, 92, 128, 164, 170, 171, 286, 399, 416, 424, 424, 430, 437, 443, 444, 445, 448, 521, 548], "ζ = 1/8*": [13, 13, 42, 44, 49, 50, 95, 129, 166, 169, 171, 286, 398, 407, 418, 430, 436, 437, 442, 443, 449, 455, 522, 549], "ζ = 1/4*": [24, 24, 42, 48, 49, 84, 103, 133, 165, 167, 171, 285, 389, 398, 423, 431, 437, 440, 442, 442, 461, 469, 523, 548], "ζ = 3/8*": [32, 33, 42, 47, 48, 112, 119, 138, 159, 161, 171, 284, 378, 396, 425, 432, 438, 440, 441, 443, 480, 480, 524, 544], "ζ = 1/2": [35, 36, 42, 46, 46, 115, 142, 143, 146, 155, 171, 284, 374, 395, 425, 432, 439, 440, 440, 444, 484, 490, 524, 541]}, "(0, ζ, 0)": {"ζ = 0": [0, 0, 0, 42, 49, 50, 92, 128, 164, 170, 171, 286, 399, 416, 424, 424, 430, 437, 443, 444, 445, 448, 521, 548], "ζ = 1/8*": [24, 30, 54, 59, 62, 85, 94, 127, 160, 168, 187, 280, 385, 411, 415, 425, 429, 433, 443, 446, 458, 461, 522, 546], "ζ = 1/4": [41, 58, 94, 95, 96, 102, 124, 140, 153, 162, 207, 267, 364, 390, 401, 417, 428, 438, 442, 448, 457, 472, 526, 557], "ζ = 3/8*": [60, 83, 102, 116, 123, 126, 142, 149, 158, 185, 217, 244, 356, 376, 393, 412, 429, 435, 437, 444, 450, 478, 527, 554], "ζ = 1/2": [77, 96, 99, 106, 135, 136, 150, 151, 172, 208, 221, 224, 354, 376, 397, 406, 427, 434, 435, 435, 451, 479, 533, 535]}, "(0, 0, ζ)": {"ζ = 0": [0, 0, 0, 42, 49, 50, 92, 128, 164, 170, 171, 286, 399, 416, 424, 424, 430, 437, 443, 444, 445, 448, 521, 548], "ζ = 1/8*": [16, 19, 39, 42, 53, 68, 91, 128, 162, 167, 169, 276, 394, 415, 421, 427, 430, 438, 441, 445, 448, 453, 529, 547], "ζ = 1/4*": [29, 38, 42, 64, 70, 88, 104, 128, 156, 158, 164, 251, 391, 411, 417, 425, 428, 440, 445, 449, 456, 461, 545, 547], "ζ = 3/8*": [37, 42, 56, 77, 87, 96, 120, 125, 149, 157, 165, 222, 394, 404, 415, 422, 426, 438, 446, 449, 467, 467, 551, 556], "ζ = 1/2": [41, 41, 70, 70, 104, 104, 116, 116, 150, 150, 192, 192, 399, 399, 419, 419, 429, 429, 448, 448, 470, 470, 557, 557]}}, "density_of_states": {"bin_width_cm-1": 40, "percent_of_modes": [2, 9, 13, 14, 6, 3, 3, 0, 0, 9, 17, 14, 1, 8]}, "mean_frequency_cm-1": 287, "mean_frequency_by_element_cm-1": {"Sn": 97, "Mo": 215, "O": 419}, "debye_temperature_of_the_mean_frequency_K": 551, "widest_gap_cm-1": 68, "branch_groups": [{"branches": 12, "range_cm-1": [0, 286], "kinetic_energy_percent": {"Sn": 50, "Mo": 40, "O": 10}}, {"branches": 10, "range_cm-1": [354, 494], "kinetic_energy_percent": {"O": 89, "Mo": 11}}, {"branches": 2, "range_cm-1": [518, 559], "kinetic_energy_percent": {"O": 96}}], "zero_point_energy_meV_per_atom": 53.5, "vibrational_free_energy_meV_per_atom": {"50 K": 53, "100 K": 50, "200 K": 36, "298 K": 14, "600 K": -91, "1000 K": -289}, "vibrational_entropy_J_per_K_mol_atoms": {"50 K": 3.0, "100 K": 8.3, "200 K": 17.7, "298 K": 25.3, "600 K": 40.9, "1000 K": 53.3}, "isochoric_heat_capacity_J_per_K_mol_atoms": {"50 K": 5.2, "100 K": 10.2, "200 K": 17.2, "298 K": 20.6, "600 K": 23.7, "1000 K": 24.5}, "isochoric_specific_heat_at_298_K_J_per_g_K": 0.334, "mean_on_site_force_constant_N_per_m": {"Sn": 79, "Mo": 339, "O": 175}, "rms_displacement_along_one_axis_at_298_K_Å": null, "rms_displacement_along_one_axis_at_0_K_Å": null, "rms_displacement_by_axis_at_298_K_Å": null}, "ground_state": {"method": "r²SCAN+U+rVV10", "program": "our DFT code", "energy_above_hull_meV_per_atom": 67, "magnetic_order": "antiferromagnetic"}, "notes_on_the_results": {"notes": ["No mode is imaginary at the wavevectors that were calculated. Between them the interpolation dips to 16i cm⁻¹ in a few modes, which is probably its own error. Calculated directly at q = (1/5, 1/5, −1/5), where it gave 16i, the lowest mode is 41 cm⁻¹.", "The zone's boundary is listed only where a wave doubles the cell. The softest mode there has 100% of its kinetic energy on Sn, and moves the atoms mostly along c. Sn moves furthest.", "The displacements are unsettled and may be far off, and the sums at 50 to 200 K are less sure than the rest, since they rest on the longest waves, which the interpolation makes too soft.", "It's calculated as a metal, without LO–TO splitting, so if the real crystal has a gap, the top of each band of modes may be too low.", "The forces are those of its calculated antiferromagnetic order at 0 K.", "The dispersion's lines are in the reciprocal axes of the conventional cell, and run from Γ up to the wave that doubles the primitive cell. A point with * is interpolated, which is least sure for the lowest branches, and can make a real mode imaginary. The moments make some equivalent directions unlike. Each line is only one of those, and its indices don't say which. Here the interpolation may well make the lowest modes too soft.", "The remaining notes are on the crystal's structure and ground state.", "The crystal's relaxation began in space group P3m1 with 4 atoms in the primitive cell, and didn't keep that symmetry.", "The crystal comes out as a metal with its U, which suits insulators: a U favours moments, and an order of charges or orbitals that would open a gap can be missed.", "A U works against bonds between atoms of Mo or W, and favours moments in their place: in our tests with r²SCAN, it removed the pairs of MoO₂'s measured structure, and took the real La₂Mo₂O₇ from 9 to 67 meV per atom above the hull. Here such atoms have moments and lie near enough to bond, so those moments, the structure and any gap may be false, and the crystal may seem more stable than it is."]}, "run_times": {"this_property": ["Our DFT code, r²SCAN+U+rVV10 single point, 172 runs (spin-polarised): from 35 s (16 atoms, 384 k-points) to 8.4 min (80 atoms, 84 k-points) on 16 vCPUs, summing to 7.9 h.", "phonopy, phonon spectrum and thermal properties from given force constants (8 atoms): 2 s on 4 vCPUs (AMD EPYC).", "phonopy, phonon density of states from given force constants (8 atoms): 2 s on 4 vCPUs (AMD EPYC).", "phonopy, phonon dispersion from given force constants (8 atoms): 2 s on 4 vCPUs (AMD EPYC).", "Together these used 127 vCPU-hours."]}}